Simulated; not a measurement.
{"step": "SiClF3* → SiF3* + Cl*", "face": "CsCl-type RuSi(110)", "about": "Part of a network of reactions for the thermal atomic layer deposition of RuSi on itself. The slab was cut from the crystal at rev-vdW-DF2's lattice (a = 2.931 Å), and is 6.3 Å thick, with its lowest 50% of atoms held and Ru and Si outermost. In rev-vdW-DF2 it had the lowest surface energy of 8 endings of 5 low-index faces that aren't polar, each in its smallest cell, at chemical potentials midway between those of the film's equilibria with its two neighbouring solids. In rev-vdW-DF2's tests of this slab with Cl, CO and an adatom, a finer k-mesh than the energies' moved an energy of adsorption by up to 0.03 eV (1.5%), a wider cell (where the site was the same) by 0.02 eV (1.1%), and more held layers by 0.04 eV (2.2%), where the percentages are of those energies' mean size. The film is taken to be this form of the crystal, though it may grow in another, or be amorphous.", "method": "Plane-wave PAW DFT in our DFT code. rev-vdW-DF2 made the structures and vibrations, from starts that learned potentials proposed, and r²SCAN+rVV10, optB88-vdW and RPBE are single points on those structures. optB88-vdW is close kin to rev-vdW-DF2, so their agreement shows little, and RPBE has no dispersion, so it binds large fragments too weakly. A star marks what is adsorbed. Each fragment is alone in its cell on a clean face, where a film that grows is crowded and rough. Energies are electronic, with no zero-point energy unless they say so. The slab is Ru32Si32, with its lowest 32 atoms held, in a cell of 0.97 nm² by 25 Å, with a dipole correction. Its k-mesh is 2×2 shifted for structures and 3×3 for energies, which are extrapolated from a Gaussian smearing of 0.2 eV. Each energy had a search for lower electronic states. rev-vdW-DF2's also tested for a magnet, and the other methods have spin only where it found one. Wavenumbers are with the slab held still, so by the reduced mass the stretch of a bond to one of its atoms is too low, by up to about half where that atom is much the lighter. Reactants and products are each at their lowest found, and apart, from runs that aren't among those timed here. For a metal complex that any cycle doses, a whole silane, H2, O2, O3 and N2O, that is only among the forms in which it lands from the gas. Free molecules and solids were relaxed in rev-vdW-DF2 too, in cells and meshes of their own, and each method has one cutoff for them and the slab. Atoms count as bonded within 1.22 times the sum of their covalent radii plus 0.1 Å, and hollows of different stacking aren't told apart.", "search": "The learned potential PET-MAD began 18 scans and 40 guesses with the bonds half made, and refined the lowest, which it also tried at 24 other places. Another learned potential climbed from 32 copies of the lowest tops. DFT tried 4 of the lowest paths, and a lower one may exist. Moves between sites and conformers are taken to be faster than the step. One calculator jumped between all these structures, which is the likely cause of any warning on its trajectory's energy.", "known_errors": ["Against 15 barriers of small molecules on Ru, Rh, Ir and NiAl, derived from measurements (three are those of functionals that match molecular beams, one of them RPBE), the mean absolute error was 0.41 eV (46% of the mean size) in rev-vdW-DF2, 0.50 (55%) in r²SCAN+rVV10, 0.35 (39%) in optB88-vdW and 0.16 (18%) in RPBE. On average rev-vdW-DF2 put the 7 from the gas 0.56 eV (77%) too low, the 5 splittings on the surface 0.29 eV (31%) too low and the 3 recombinations 0.28 eV (22%) too high. In rev-vdW-DF2, 29 differences between them of over 0.2 eV (0.87 on average) were 58% off, and 86% had the right sign. So rev-vdW-DF2 missed our pass mark (0.2 eV and 25%, with differences under 50% off and 85% right in sign). RPBE met it. Trends between faces are barely tested. No measured case had a halogen, a precursor or a large ligand, or was on Mo or a silicide.", "A random 162 steps were searched again on PET-MAD alone, about three times as hard and from another seed. In rev-vdW-DF2 its top was over 0.1 eV lower (about 14% of a typical barrier) in 24, and that much higher in 11. Only 10 of the lower ones were converged saddles that lead to the products, and those were at most 0.5 eV lower.", "As a test of the program alone, VASP made r²SCAN+rVV10 single points on the same structures for 1099 steps of smaller fragments without spin. Its barriers differed from our DFT code's by a mean 0.004 eV (0.6% of their mean size), and by at most 0.03."], "outcome": "The top is a saddle that was converged on DFT's forces, with a negative curvature along its mode. DFT relaxations from its two sides gave the structures before and after it. Those could stop at 0.05 eV/Å, so either may be a shelf and no true minimum.", "top_above_the_reactants_eV": {"rev-vdW-DF2": 0.59, "r²SCAN+rVV10": 0.67, "optB88-vdW": 0.64, "RPBE": 1.01, "range": "0.42 eV, 58% of their mean size (0.08 eV without RPBE)"}, "top_above_the_free_molecule_eV": {"rev-vdW-DF2": 0.32, "r²SCAN+rVV10": 0.34, "optB88-vdW": 0.29, "RPBE": 1.18, "range": "0.89 eV, 167% of their mean size (0.05 eV without RPBE)", "signs": "agree"}, "reaction_energy_eV": {"rev-vdW-DF2": -0.7, "r²SCAN+rVV10": -0.68, "optB88-vdW": -0.63, "RPBE": -0.29, "range": "0.41 eV, 71% of their mean size (0.07 eV without RPBE)", "signs": "agree"}, "rates": {"about": "By transition-state theory, at kT/h over the highest in free energy of the top and the two sides, with no tunnelling, diffusion or count of equivalent paths. Where two fragments meet, a constant is per site, and is to be multiplied by both coverages. The adsorbate's atoms vibrate harmonically on a rigid slab, with imaginary modes and those under 50 cm⁻¹ raised to that, which understates the entropy of what is loosely bound.", "°C": [200, 300, 400], "forward": {"rev-vdW-DF2_zero_point_change_to_the_top_eV": -0.03, "rev-vdW-DF2_prefactor_over_the_top_at_300_°C_per_s": "6.7e+11", "log10_rate_constant_per_s": {"rev-vdW-DF2": [5.9, 6.9, 7.7], "r²SCAN+rVV10": [5.0, 6.2, 7.1], "optB88-vdW": [5.3, 6.5, 7.3], "RPBE": [1.4, 3.2, 4.5], "range": [4.5, 3.7, 3.2], "range_without_RPBE": [0.9, 0.7, 0.6]}}, "backward": {"rev-vdW-DF2_zero_point_change_to_the_top_eV": 0.0, "rev-vdW-DF2_prefactor_over_the_top_at_300_°C_per_s": "1.2e+12", "log10_rate_constant_per_s": {"rev-vdW-DF2": [-1.7, 0.7, 2.4], "r²SCAN+rVV10": [-2.3, 0.2, 2.0], "optB88-vdW": [-1.4, 0.9, 2.6], "RPBE": [-1.8, 0.6, 2.3], "range": [0.9, 0.7, 0.6], "range_without_RPBE": [0.9, 0.7, 0.6]}}, "from_the_gas": {"about": "Of an ideal gas that is trapped at every collision, and then either leaves or takes this step, on 15 sites a nm².", "collisions_per_site_and_s_at_10_Pa": [7400.0, 6700.0, 6200.0], "log10_chance_per_collision": {"rev-vdW-DF2": [-7.5, -6.7, -6.2], "r²SCAN+rVV10": [-7.7, -6.9, -6.3], "optB88-vdW": [-7.2, -6.5, -5.9], "RPBE": [-16.6, -14.2, -12.6], "range": [9.4, 7.7, 6.7], "range_without_RPBE": [0.5, 0.4, 0.4]}}}, "in_rev-vdW-DF2": {"apart": {"SiClF3*": "no bond to the slab", "Cl*": "Cl to 2 Ru", "SiF3*": "Si to 1 Ru"}, "along_the_path": {"before": {"eV_against_the_top_on_the_structures_mesh": -0.57, "parting_Si2–Cl5_Å": 2.02, "bonded": "no bond to the slab"}, "top": {"eV_against_the_top_on_the_structures_mesh": 0.0, "parting_Si2–Cl5_Å": 2.23, "bonded": "Si to 1 Ru; Cl to 1 Ru"}, "after": {"eV_against_the_top_on_the_structures_mesh": -1.25, "parting_Si2–Cl5_Å": 4.74, "bonded": "Si to 1 Ru; Cl to 2 Ru"}}, "at_the_top": {"bonds_to_the_slab_Å": {"Si2–Ru(s)": [2.98], "Cl5–Ru(s)": [2.48]}, "own_bonds_Å": {"F1–Si2": 1.6, "Si2–F3": 1.61, "Si2–F4": 1.6, "Si2–Cl5": 2.23}, "bader_charge_e": -0.31, "bader_charges_e": {"F1": -0.86, "Si2": 2.86, "F3": -0.87, "F4": -0.83, "Cl5": -0.61}, "work_function_eV": {"clean": 5.14, "with_it": 5.76}, "d_band_centre_of_the_bonded_atoms_when_clean_eV": -1.33, "largest_move_of_a_slab_atom_Å": 0.09, "wavenumbers_cm-1": "113i 28 41 68 73 112 165 210 248 291 344 411 750 837 891", "structure_Å": "F1 0.00 0.00 2.92; Si2 -1.15 1.11 2.84; F3 -2.60 0.42 2.70; F4 -1.31 1.60 4.36; Cl5 -0.12 3.04 2.41; Ru(s) -1.59 0.88 -0.09; Ru(s) 0.07 3.26 -0.06"}}, "notes": ["SiClF3* is taken as it lands from the gas, with no full bond from its Si to the slab. A form with one may be much lower, and may be the one in which it lands on another face.", "In RPBE the reactant lies above the free molecule at this structure, so that method's rates here mean little."], "run_times": ["a search for a fragment's poses with the learned potential PET-MAD (69 atoms): 505 s on 16 vCPUs (Intel Xeon).", "a search for a step's saddles with the learned potential PET-MAD (69 atoms): 1,780 s on 16 vCPUs (Intel Xeon).", "rev-vdW-DF2 search for a saddle and its ends in our DFT code, with the learned potential PET-MAD choosing the steps, 2 runs (69 atoms): 539 to 1,386 s each on 16 vCPUs (Intel Xeon).", "rev-vdW-DF2 relaxation of a slab in our DFT code (64 atoms): 22 s on 16 vCPUs (AMD EPYC).", "rev-vdW-DF2 single point on a slab in our DFT code, with a search for lower electronic states, 3 runs (64 to 69 atoms): 13 to 196 s each on 16 vCPUs (AMD EPYC).", "r²SCAN+rVV10 single point on a slab in our DFT code, with a search for lower electronic states, 2 runs (64 to 69 atoms): 79 to 219 s each on 16 vCPUs (AMD EPYC, Intel Xeon).", "optB88-vdW single point on a slab in our DFT code, with a search for lower electronic states, 2 runs (64 to 69 atoms): 22 to 40 s each on 16 vCPUs (AMD EPYC).", "RPBE single point on a slab in our DFT code, with a search for lower electronic states, 2 runs (64 to 69 atoms): 19 to 27 s each on 16 vCPUs (AMD EPYC).", "searches for saddles and their ends with a learned potential, and not DFT (69 atoms): 15 s on one shared H100.", "rev-vdW-DF2 force constants of an adsorbate by finite differences in our DFT code (69 atoms): 921 s on 16 vCPUs (Intel Xeon)."]}